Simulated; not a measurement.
{"formula": "LiPaTiSe4", "space_group": "Imma", "property": "electric field gradients and quadrupole couplings", "method": {"name": "r²SCAN+rVV10", "program": "dft", "known_error": "In our tests on 74 crystals, none a known magnet or with a U, 83 quadrupole couplings lay typically 10% from the measured ones, but small ones can be far off, and in four salts with nearly degenerate d orbitals Fe's Mössbauer splittings were mostly 1.6 to 3 times too large."}, "notes": ["The gradients are for atoms at rest. Vzz is the tensor's principal value of largest size. A coupling is the size of eQVzz/h, for the isotope's tabulated quadrupole moment Q (Stone, IAEA, INDC(NDS)-0833, 2021). A site's number counts its element's sites in the structure's order.", "Spin–orbit coupling is left out, which can move the gradients at and beside Pa. In our tests it moved some heavy elements' by next to nothing, and Bi's in Bi₂Se₃ by over half.", "The gradients are those of the magnetic state, whose order, uneven filling of the orbitals or slight distortion can give a site a gradient or an asymmetry that the structure's symmetry forbids. Where it makes a site's atoms differ, the largest is given. An NQR line leaves out the hyperfine field of that order, which would split it.", "The remaining notes are on the crystal's structure and ground state.", "Few compounds of Pa have been made, so a missing competing phase is likelier than usual.", "A partly filled 5f shell has several states in r²SCAN, and a calculation can end in one that is up to 0.1 eV per atom above the lowest, with another gap and another ranking of the magnetic orders.", "r²SCAN puts the filled 5f levels of protactinium too high and the empty ones too low, which can close a gap, and then makes its magnetic order unreliable.", "Without a U, r²SCAN+rVV10 can turn an insulating sulfide or selenide with moments into a metal, as r²SCAN did GaV₄S₈ in our tests, though most such metals had no gap in HSE06 either.", "r²SCAN+rVV10 can give a metal moments that are too large, or that the real one lacks, and can choose the wrong order."], "caution": "Some of these results are doubtful; see the notes after them.", "structure": {"cell": {"a": 7.644, "b": 8.432, "c": 10.618}, "sites": [["Li", "4e", 0, 0.25, 0.6541], ["Pa", "4a", 0, 0, 0], ["Ti", "4c", 0.25, 0.25, 0.25], ["Se", "8h", 0, 0.0333, 0.2612], ["Se", "8i", 0.2446, 0.25, -0.0026]], "relaxed_in": "r²SCAN+rVV10", "starting_structure": "a calculated one from the Alexandria database"}, "values": {"sites": {"Li": {"Vzz_1e21_V_per_m2": -0.08, "asymmetry": 0.07, "isotope": "7Li", "quadrupole_coupling_size_MHz": 0.074, "highest_NQR_line_MHz": 0.037}, "Pa": {"Vzz_1e21_V_per_m2": null}, "Ti": {"Vzz_1e21_V_per_m2": -3.2, "asymmetry": 0.65, "Vzz_axis": "towards a neighbouring Se", "isotope": "49Ti", "quadrupole_coupling_size_MHz": 19.1, "highest_NQR_line_MHz": 3.91}, "Se1": {"Vzz_1e21_V_per_m2": -6.79, "asymmetry": 0.21}, "Se2": {"Vzz_1e21_V_per_m2": 5.56, "asymmetry": 0.05}}}, "ground_state": {"method": "r²SCAN+rVV10", "program": "dft", "energy_above_hull_meV_per_atom": 52, "magnetic_order": "ferromagnetic"}, "notes_on_the_results": {"notes": ["In 10²¹ V/m², Vzz comes out as +17.9 (asymmetry 0.45) at Pa. That isn't given as a value, since the f shell may be partly filled, and this calculation can't be relied on for which of its orbitals are filled.", "At Li, Se1 and Se2, a coarser mesh of k-points may change the gradient by up to a quarter, or by 0.04 × 10²¹ V/m² where it is small.", "The remaining notes are on the crystal's structure and ground state.", "The ground state's moments on protactinium are the spins alone, without the orbital moments that spin–orbit coupling brings. The real moments on protactinium, and their order, may be quite different, or they may vanish."]}, "run_times": {"this_property": ["r²SCAN+rVV10 single point with electric field gradients, 2 runs (14 atoms, spin-polarised): 89 s (288 k-points) and 2.5 min (576 k-points) on 16 vCPUs (Intel Xeon)."]}}